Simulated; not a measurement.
{"formula": "Rh2Bi3", "space_group": "P6_3/mmc", "property": "orbital make-up of the electronic states", "method": {"name": "r²SCAN, with Löwdin's projections of the states", "program": "our DFT code", "known_error": "In our tests on 61 crystals, our DFT code and VASP agreed within 0.05 eV on a centre and 1 point on a share nine times in ten, but another choice of orbitals often changes a share by 10 to 60% of itself, and typically moves a centre by 0.1 eV, or by 0.3 for an early metal's d and 0.7 for a metal's p."}, "notes": ["Our DFT code projects the states on free atoms' orbitals, made orthogonal by Löwdin's method, and our own script averages over energy, so counts and shares are approximate.", "A shell's centre is the mean energy of the middle 80% of its filled states, over all its element's atoms, and its marks are the means around their 10% and 90% points. Its count includes its share of the bonds, so a formally empty shell has one too.", "Energies are from the Fermi level, and states are counted down to −12 eV, or −17 for Bi 6s and Bi 6p. A shell may have gaps between its marks, so its centre is a mean and needn't be a level. Weight in a distant band can pull a mark far out, and the centre too.", "Densities of states are of both spins, and are converged to about 5%, except beside narrow peaks and in dips. Those at the Fermi level are averaged over about 0.1 eV, so beside a steep edge they take in its tail.", "The rest of the states lies in shells that aren't named, such as most elements' outer s, or in no orbital, as between the atoms. Most metals' empty p shells aren't projected on, so their neighbours' counts and shares take in part of that weight.", "These states are calculated without spin–orbit coupling, which would split Bi 6p."], "caution": "The crystal's structure or ground state is in some doubt; see the notes after the results.", "structure": {"cell": {"a": 4.471, "c": 13.511}, "sites": [["Rh", "4f", "1/3", "2/3", 0.1468], ["Bi", "2b", 0, 0, 0.25], ["Bi", "4f", "1/3", "2/3", 0.5744]], "relaxed_in": "r²SCAN", "starting_structure": "a calculated one, made by putting other elements into a structure from the Materials Project or the Crystallography Open Database and relaxing it with the learned potential PET-OMat"}, "values": {"filled_shells": {"Rh 4d": {"electrons_per_atom": 8.5, "centre_eV": -2.29, "lower_mark_eV": -4.1, "upper_mark_eV": -1.0}, "Bi 6s": {"electrons_per_atom": 1.8, "centre_eV": -11.19, "lower_mark_eV": -12.7, "upper_mark_eV": -5.7}, "Bi 6p": {"electrons_per_atom": 3.0, "centre_eV": -3.48, "lower_mark_eV": -6.5, "upper_mark_eV": -0.9}}, "states_at_the_fermi_level_per_eV_per_atom": 0.55, "mean_states_per_eV_per_atom_in_ranges_from_the_fermi_level": {"−1.5 to 0 eV": 0.87, "−0.3 to 0 eV": 0.52, "0 to 0.3 eV": 0.59, "0 to 1.5 eV": 0.52}, "shares_at_the_fermi_level_percent": {"Rh 4d": 45, "Bi 6p": 44, "Bi 6s": 7, "the rest": 4}, "states_at_the_fermi_level_per_eV_per_atom_of_its_element": {"Rh 4d": 0.61, "Bi 6s": 0.067, "Bi 6p": 0.4}}, "ground_state": {"method": "r²SCAN", "program": "our DFT code", "energy_above_hull_meV_per_atom": 99, "magnetic_order": "none"}, "notes_on_the_results": {"notes": ["Within 1.5 eV of the Fermi level the density of states, per eV and atom and averaged over about 0.1 eV, is highest (1.83) at the lower end of that range. Within 1.5 eV of the Fermi level it is lowest (0.42) at +0.85 eV.", "The remaining notes are on the crystal's structure and ground state.", "Another structure of this formula, one from Alexandria in space group R-3c, lies 33 meV per atom below the crystal."]}, "run_times": {"this_property": ["Our DFT code, r²SCAN single point with density of states (10 atoms, 243 k-points, 1,445-point k-mesh for the density of states): 13 s on 16 vCPUs (AMD EPYC)."]}}